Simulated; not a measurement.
{"what": "The least recoil energy that knocks SO₂ off a surface, as in sputtering and in the ion step of plasma atomic layer etching", "surface": "a monolayer of MoS₂, then modified (added O: 16 in the cell, or 11.5 per nm²)", "kick": "It's given to the group SO₂, led by its S, along the outward normal. All its atoms get the same velocity, whereas a real collision usually hits one. Of a recoil of the S alone, only 50% would be the motion of the group as a whole, so its threshold could be quite different.", "series": "Other records change the material, its ending, the modifier, its coverage, the kicked atoms or the angle.", "method": "Born–Oppenheimer molecular dynamics in plane-wave PAW DFT, with r²SCAN in VASP, a cutoff of 400 eV and no dipole correction. It has Γ alone, Gaussian smearing of 0.08 eV, whose free energy it follows, and the PAW files Mo, O and S.", "search": "The kicked atoms are given one common velocity, and the rest start still, at 0 K. Velocity Verlet moves them on VASP's forces, with no thermostat and a time step that keeps each move under about 0.1 Å. As bonds stretch, the electrons are solved again from spin-polarised starts, and a lower state is taken. A trial near the threshold then goes back to about where that state became the lower. The energy that it still gains is added to the outward motion of the kicked atoms and their ligands. A trial ends once the leading atom has turned back, or has come clear, with whatever it carries, by 2.5 Å more than the covalent radii's sum and at least 4 Å, or by 0.8 Å less once it's over the whole slab and pulled by under 0.2 eV/Å. One that does neither in 1.6 ps or 700 steps, or that nears the slab's next image, counts as not leaving. One that is clear counts as leaving if it has energy to spare. That is its kinetic energy along the normal, less the binding that remains and the numerical drift of the total energy, of which a hot molecule, or one with atoms that weren't kicked, is charged only its rise's share. The binding comes from the slab and the fragment calculated apart, each neutral and as it stands. Kicks are tried until one that takes it off and one that doesn't lie within 6%. That assumes that a stronger kick never does less, which can fail where the atom runs into others or can take them with it. Where that seemed likely, a weaker kick was tried too.", "limits": "This is one site and one direction, and counts only the first flight. What leaves is taken to be neutral, and the electrons stay in their lowest state that was found. Their total spin is free to change, which a real flight may be too quick for, and would then cost more. There are no vibrations, which would spread the threshold, and no spin–orbit coupling, which would lower it for a heavy open-shell atom. It isn't the ion energy at which sputtering begins, since an ion passes on only part of its energy, and that has to be turned outwards.", "check_against_measurements": "Three thresholds in r²SCAN were checked against electron-beam damage. A threshold's largest part is the energy to free an atom, which was checked by 24 elements' cohesive energies, without zero-point or spin–orbit terms. In r²SCAN those are a mean of 0.36 eV (6%) off, and the differences between elements 0.51 eV (25%), of which 94% have the right sign. The three thresholds meet the marks that were set beforehand, and those differences miss theirs, of 20%. Neither check has a surface of this sort, so it's unchecked.", "slab": "Mo₁₆O₁₆S₃₂, over 140 Å². The sheet has the bulk crystal's lattice, and hangs free. The modified layer is the lowest, in r²SCAN+rVV10 in our DFT code, of those that learned potentials proposed after 32,330 trial structures. A plasma leaves a layer that is less ordered, and often thicker. Its lattice is r²SCAN+rVV10's, from our DFT code. Its free atoms were relaxed in r²SCAN in VASP, to a largest force of 0.04 eV/Å.", "threshold_in_r²SCAN": {"eV": 2.7, "between_eV": [2.604, 2.747], "found": "where the spare energy vanishes, by interpolation", "the_S_leaves_just_above_it_as": "SO₃"}, "the_kicked_atoms": {"about": "In r²SCAN, before the kick. Bonds are judged by distance, up to 1.25 times the covalent radii's sum, but none is counted between a compound's cations, and only one for an H on a non-metal. Bader's charges scatter by about 0.1 e between like atoms.", "kicked_mass_Da": 64.1, "depth_of_the_S_under_the_highest_atom_Å": 3.55, "bonds_to_the_rest_Å": {"S–O": [1.5, 1.64]}, "bonds_within_the_group_Å": {"S–O": [1.42, 1.42]}, "Bader_charges_e": {"the_kicked_S": 3.9, "the_whole_group": 1.22, "mean_of_the_atoms_that_hold_it": {"O": -1.25}}, "the_slab's_gap_on_these_k_points_eV": 0.12, "the_slab's_moment_μB": 1.72}, "frozen_removal_energy": {"about": "The energy to take the kicked atoms far away with every atom frozen, theirs and the slab's, as single points on the r²SCAN structure. The slab and the free atoms are each neutral, and each the lowest that a few starting spins led to. The other methods start from r²SCAN's electronic states, and only rVV10 has long-range dispersion. Nothing relaxes, so it's more than a desorption energy.", "eV": {"r²SCAN": 4.66, "r²SCAN+rVV10": 4.97, "PBEsol": 4.78, "RPBE": 3.22, "HSE06": 5.02}, "the_methods": "agree that it costs energy", "spread_eV": 1.79, "spread_%_of_r²SCAN's": 38.5, "moments_in_r²SCAN_μB": {"free SO₂": 0, "the slab that is left": 0.13}}, "trials_in_r²SCAN": [{"kick_eV": 2.604, "outcome": "SO₃ comes clear, but would fall back", "after_fs": 1601, "steps_calculated": 535, "highest_rise_of_the_group's_centre_Å": 7.42, "binding_that_remains_eV": 0.09, "drift_of_the_total_energy_%_of_the_kick": 39.4}, {"kick_eV": 2.747, "outcome": "SO₃ leaves", "after_fs": 452, "steps_calculated": 152, "highest_rise_of_the_group's_centre_Å": 3.99, "binding_that_remains_eV": -0.01, "drift_of_the_total_energy_%_of_the_kick": 12.0}, {"kick_eV": 2.898, "outcome": "SO₃ leaves", "after_fs": 446, "steps_calculated": 150, "highest_rise_of_the_group's_centre_Å": 4.84, "binding_that_remains_eV": 0.01, "spare_eV": 0.18, "drift_of_the_total_energy_%_of_the_kick": 10.9}, {"kick_eV": 4.094, "outcome": "SO₃ leaves", "after_fs": 273, "steps_calculated": 93, "highest_rise_of_the_group's_centre_Å": 5.71, "kinetic_energy_along_the_normal_eV": 1.38, "binding_that_remains_eV": 0.02, "spare_eV": 1.24, "drift_of_the_total_energy_%_of_the_kick": 4.5}, {"kick_eV": 6.824, "outcome": "SO₃ leaves", "after_fs": 176, "steps_calculated": 73, "highest_rise_of_the_group's_centre_Å": 5.89, "kinetic_energy_along_the_normal_eV": 3.95, "binding_that_remains_eV": 0.03, "spare_eV": 3.75, "drift_of_the_total_energy_%_of_the_kick": 2.9}], "the_slowest_flight_that_left": {"about": "In r²SCAN, after the kick of 2.747 eV. The rise, the kinetic energy and the pull are along the normal, for the centre of mass of the kicked atoms with any ligands that hung on them, less any that have broken away. Their moment is that within the PAW spheres, which hold only part of it.", "columns": ["fs", "rise_Å", "kinetic_energy_eV", "the_cell's_potential_energy_eV", "pull_back_eV_per_Å", "moment_μB"], "rows": [[20.04, 0.52, 1.57, 1.02, 3.04, 0.0], [50.04, 1.01, 0.51, 1.96, 1.13, 0.01], [98.04, 1.5, 0.23, 1.88, 0.87, 0.0], [161.04, 2.02, 0.22, 1.68, 0.92, 0.0], [227.04, 2.5, 0.2, 1.81, 0.88, 0.0], [302.03, 3.02, 0.15, 2.09, 0.58, 0.0], [377.03, 3.5, 0.13, 1.99, 0.49, 0.0]], "hardest_pull_eV_per_Å": 3.09, "at_a_rise_of_Å": 0.45, "as_SO₃_comes_clear": {"angle_from_the_normal_deg": 35, "kinetic_energy_of_the_slab_eV": 0.56, "largest_move_of_an_atom_of_the_slab_Å": 1.61}}, "tests_of_the_method": {"The frozen removal energy in r²SCAN on a shifted 2×2 mesh": {"eV": 4.64, "difference_eV": -0.02, "difference_%": -0.5}}, "structure": {"about": "In Å, with atoms counted from 0.", "cell": [[12.693, 0.0, 0.0], [-6.346, 10.992, 0.0], [0.0, 0.0, 22.1]], "symbols": ["S", "S", "S", "S", "S", "S", "S", "S", "S", "S", "S", "S", "S", "S", "S", "S", "Mo", "Mo", "Mo", "Mo", "Mo", "Mo", "Mo", "Mo", "Mo", "Mo", "Mo", "Mo", "Mo", "Mo", "Mo", "Mo", "S", "S", "S", "S", "S", "S", "S", "S", "S", "S", "S", "S", "S", "S", "S", "S", "O", "O", "O", "O", "O", "O", "O", "O", "O", "O", "O", "O", "O", "O", "O", "O"], "positions": [[1.565, 0.897, 1.93], [0.018, 3.726, 1.989], [-1.776, 6.291, 1.707], [-3.11, 9.162, 1.966], [4.772, 0.874, 1.979], [3.162, 3.666, 1.962], [1.503, 6.432, 2.12], [-0.018, 9.002, 2.252], [7.931, 0.825, 2.04], [6.334, 3.628, 1.93], [4.732, 6.43, 1.972], [3.109, 9.141, 2.061], [11.096, 0.893, 1.973], [9.501, 3.598, 1.943], [7.882, 6.41, 1.907], [6.33, 9.167, 1.822], [-0.002, 1.842, 3.514], [-1.67, 4.665, 3.45], [-3.146, 7.231, 3.423], [-4.805, 10.029, 3.455], [3.15, 1.805, 3.487], [1.666, 4.625, 3.559], [-1.28, 6.451, 7.814], [-1.54, 10.106, 3.591], [6.344, 1.831, 3.538], [4.781, 4.567, 3.51], [3.192, 7.285, 3.59], [1.566, 10.07, 3.672], [9.526, 1.801, 3.545], [7.907, 4.566, 3.476], [6.346, 7.401, 3.452], [4.815, 10.033, 3.502], [1.559, 0.857, 5.053], [-0.031, 3.761, 5.042], [-4.348, 6.905, 8.863], [-3.197, 9.092, 5.022], [4.712, 0.975, 5.073], [3.219, 3.601, 5.059], [1.972, 6.372, 6.683], [-0.107, 9.397, 6.666], [7.941, 0.96, 5.141], [6.361, 3.676, 5.082], [4.853, 6.425, 5.077], [3.256, 9.137, 5.13], [11.149, 0.881, 5.084], [9.513, 3.694, 5.043], [7.936, 6.444, 5.0], [6.684, 8.747, 7.498], [-1.806, 6.301, 4.539], [-0.039, 9.433, 5.03], [1.197, 9.016, 7.094], [1.864, 6.267, 4.862], [-1.858, 4.873, 7.517], [-6.323, 9.152, 4.563], [6.463, 10.176, 7.569], [-5.212, 6.018, 8.164], [-4.025, 6.71, 10.221], [2.63, 5.186, 7.158], [-0.773, 6.446, 9.428], [-0.614, 10.637, 7.14], [-3.13, 7.256, 8.022], [7.606, 8.384, 8.825], [0.467, 6.173, 6.888], [-1.118, 8.314, 6.865]], "held_atoms": [], "kicked_atoms": [39, 50, 59], "direction_of_the_kick": [0, 0, 1], "moves_of_over_0.2_Å_by_the_end_of_the_trial_at_2.747_eV": {"S 1": [-0.07, 0.01, 0.26], "S 2": [0.32, 0.21, 0.61], "S 3": [-0.04, -0.08, 0.23], "S 5": [-0.08, -0.02, 0.2], "S 6": [-0.14, 0.05, 0.36], "S 7": [0.03, 0.34, -0.31], "S 12": [-0.1, 0.01, 0.18], "S 13": [0.04, 0.08, 0.28], "S 14": [0.07, -0.01, 0.22], "Mo 16": [-0.06, -0.05, 0.19], "Mo 17": [0.05, -0.03, 0.37], "Mo 18": [0.0, -0.05, 0.35], "Mo 21": [-0.08, -0.09, 0.27], "Mo 22": [0.14, -0.54, 0.35], "Mo 28": [-0.05, 0.03, 0.21], "Mo 29": [-0.03, 0.01, 0.23], "S 33": [0.02, -0.18, 0.3], "S 34": [0.17, -0.51, 0.01], "S 35": [0.04, 0.02, 0.22], "S 38": [-0.16, 0.04, 0.12], "S 39": [0.27, 1.86, 4.18], "S 43": [-0.18, -0.07, 0.11], "S 44": [-0.09, -0.06, 0.17], "S 45": [-0.06, -0.01, 0.28], "S 46": [-0.12, -0.01, 0.23], "S 47": [0.42, -0.09, 0.39], "O 48": [-0.1, -0.06, 0.45], "O 49": [-0.07, -0.12, -0.39], "O 50": [0.0, 1.28, 3.99], "O 51": [0.0, -0.07, 0.31], "O 52": [0.88, -0.55, 1.23], "O 54": [0.74, -0.09, 0.52], "O 55": [-0.08, -0.23, 0.08], "O 56": [0.37, -0.77, -0.12], "O 57": [-0.4, 0.02, 0.3], "O 58": [0.06, 0.46, 0.03], "O 59": [1.06, 2.03, 3.61], "O 60": [0.12, -0.82, -0.21], "O 61": [0.59, -0.43, 0.22], "O 62": [-0.27, 0.22, -0.02], "O 63": [0.02, 2.47, 3.51]}}, "run_times": ["r²SCAN relaxation in VASP, 2 runs (64 atoms): 1,356 to 3,691 s each on 16 vCPUs (Intel Xeon).", "single point in VASP (r²SCAN), 9 runs (60 to 64 atoms): 297 to 1,356 s each on 16 vCPUs (AMD EPYC, Intel Xeon).", "single points of a free atom or molecule in VASP, in several spin states (r²SCAN), 6 runs (3 to 4 atoms): 45 to 61 s each on 16 vCPUs (AMD EPYC, Intel Xeon).", "a leg of a r²SCAN trajectory in VASP, 30 runs (64 atoms): 1,410 to 5,176 s each on 16 vCPUs (AMD EPYC, Intel Xeon).", "single points in VASP (r²SCAN, r²SCAN+rVV10, PBEsol, RPBE), 2 runs (61 to 64 atoms): 519 to 918 s each on 16 vCPUs (AMD EPYC, Intel Xeon).", "single points of a free atom or molecule in VASP, in several spin states (r²SCAN, r²SCAN+rVV10, PBEsol, RPBE) (3 atoms): 64 s on 16 vCPUs (AMD EPYC).", "r²SCAN single point in VASP, with Bader's charges by critic2 (64 atoms): 455 s on 16 vCPUs (Intel Xeon).", "single points in VASP (r²SCAN, HSE06), 2 runs (61 to 64 atoms): 1,422 to 1,651 s each on 16 vCPUs (AMD EPYC, Intel Xeon).", "single points of a free atom or molecule in VASP, in several spin states (r²SCAN, HSE06) (3 atoms): 55 s on 16 vCPUs (AMD EPYC)."]}